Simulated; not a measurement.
{"title": "On amorphous Al₂O₃ with 7.2 F per nm², one Al atom takes 2 H in exchange for the surface's halide", "sort": "ligand exchange", "process": "A model of a step in thermal atomic layer etching. Materials and reagents are varied systematically, so this pair needn't be a known or workable etch.", "surface": "amorphous Al₂O₃ with 7.2 F per nm². The reacting atom is one of the top Al atoms, chosen for its bonds to F. It starts with 2 O and 2 F as neighbours, of which 1 F is terminal.", "notation": "Each energy is that of its equation's right side less the left, so it's negative where energy is released. What isn't in square brackets is a gas.", "series": [{"series": "On fluorides and fluorinated surfaces, a metal atom takes 2 H in exchange for the surface's halide", "what_changes": "the surface", "here": "amorphous Al₂O₃ with 7.2 F per nm²"}, {"series": "On surfaces of Al₂O₃ that end in a halide, a metal atom takes 2 H in exchange for the surface's halide", "what_changes": "the face or the site", "here": "amorphous Al₂O₃ with 7.2 F per nm²"}, {"series": "On amorphous Al₂O₃ with 7.2 F per nm², one Al atom takes 2 of an anionic ligand in exchange for the surface's halide", "what_changes": "the ligand", "here": "H"}, {"series": "On amorphous Al₂O₃ with 7.2 F per nm², one Al atom takes one H after another", "what_changes": "their number", "here": 2}], "method": {"slab": "The slab was cut from a glass that the learned potential PET-MAD-S 1.6 quenched from the melt, and that r²SCAN+rVV10 relaxed to zero stress. Its lower part is held, and carries three split water molecules. That potential placed the water, and annealed the slab, and r²SCAN+rVV10 then chose among several forms. The top's F atoms took the places of the hydroxyls from four split water molecules. A search with that potential then led to a lower form of its top, which DFT confirmed and relaxed. For this record DFT relaxed all but the 52 held atoms of the slab's 103 (Al₃₆H₆O₅₃F₈), in a periodic cell of 10.36 by 10.70 Å at 90° (1.11 nm²) that is 30 Å high.", "dft": "Plane-wave PAW DFT in our DFT code, with a cutoff of 570 eV (around which the plane waves fade out), the Γ point alone, Gaussian smearing of 0.02 eV and a dipole correction. Each gas is one molecule in a box, at the same cutoff. Structures were converged on r²SCAN+rVV10's own forces, to 0.03 eV/Å unless a doubt says otherwise, by our optimiser, in which a learned potential only chooses the next point. Each energy is then a single point with a search for lower electronic states, magnetic ones included. The values in HSE06-D3(BJ), rev-vdW-DF2, RPBE and ωB97M-V are such single points on r²SCAN+rVV10's structures, and not those methods' own minima or saddles. RPBE has no dispersion term, so can put a state that dispersion binds, as it does a large adsorbed molecule, far too high.", "search": "Each changed surface was searched with the potential PET-MAD-S 1.6, learned from r²SCAN without spin, with D3(BJ) added, in 144 to 576 relaxations from random starts, short hot dynamics, ligands placed anew and hops of anions. Only forms in which every ligand is whole and bonded to the reacting atom, and no other metal atom has moved by over 1.6 Å, were counted. Those counts include a deeper search, from new starts and with more moves of anions, for the surface with 2 H on its Al atom and 2 F fewer and the surface without its Al atom and 3 F. More starts were then made from these states' forms and their relatives' (with other ligands, or more or fewer, on this slab or a like one), and most were first relaxed and ranked with a second learned potential. Such a start led DFT to the given form of [the surface with 2 H on its Al atom and 2 F fewer]. This record's counts and times leave out that ranking, and the starts that weren't kept. Molecules' shapes and spins were searched with the learned potential OrbMol-v2. DFT relaxed the lowest one or few of each, and its own lowest is given. A lower form may exist."}, "known_errors": ["This sort missed our check against the temperatures at which chlorosilanes and TiCl₄ begin to etch fluoride powders, which tests only an order. Over 17 cases, the energy of an atom's whole removal from one flat face in r²SCAN+rVV10 put 28 of 38 like pairs (74%) in the measured order, where the mark was 75% and chance gives 50%. Those cases rest on seven slabs, and no other ligand or sort of surface was tested.", "A search with twice the effort and another seed led DFT to a form of one of the changed surfaces over 0.1 eV lower in 11 of 46 repeated cases (by up to 1.33 eV). Those repeats were made without any deeper search. On halides, slabs with 1.5 to 2.1 times the atoms changed 12 cases' energies by 0.076 eV on average (2.1% of their mean size), and by at most 0.22. VASP, on the same structures and where it found the same total moments, changed 26 cases' energies by 0.035 eV on average (1.3% of their mean size), and by at most 0.18. A finer k-mesh changed 24 cases' energies by 0.007 eV on average (0.2% of their mean size), and by at most 0.08.", "With two or more ligands on the atom, one search alone can miss a far lower form. ", "Molecules and crystals passed our check of the changes between like cases, against measured or tabulated enthalpies, which include the vibrations that these energies lack. r²SCAN+rVV10's mean errors, with their shares of the enthalpies' mean size, were 0.17 eV (5%) for 19 sublimations of halides, 0.10 eV (9%) for 13 gaseous dimers and adducts, 0.31 eV (33%) for 9 gas reactions that each exchange two to four F for Cl (half of it from InF₃ alone) and 0.33 eV (35%) for 4 reactions that form gaseous acetylacetonates. In the first two groups its values mostly lie above the enthalpies. On r²SCAN+rVV10's structures the four shares were 4, 8, 50 and 52% in HSE06-D3(BJ); 11, 10, 39 and 46% in rev-vdW-DF2; 43, 42, 41 and 53% in RPBE; 4, 5, 35 and 24% in ωB97M-V.", "Energies are electronic ones, extrapolated to no smearing, with no zero-point, thermal or entropy terms and no spin–orbit coupling. They hold for this slab and coverage, and the slab's size wasn't varied for this case.", "These are differences between minima. No barrier was calculated, nor any decomposition of the ligands, and each gas is the one written molecule, though some would condense or form larger ones."], "doubts": ["This is one patch of 1.1 nm² of one glass, whose sites differ from each other and from other patches'."], "values": [{"quantity": "energy to take up the last ligand from its acid", "definition": "[the surface with 1 H on its Al atom and 1 F fewer] + H₂ → [the surface with 2 H on its Al atom and 2 F fewer] + HF", "eV": {"r²SCAN+rVV10": 2.1, "HSE06-D3(BJ)": 1.91, "rev-vdW-DF2": 1.91, "RPBE": 1.66, "ωB97M-V": 1.92}, "agreement": "The 4 methods with dispersion agree on the sign, and span 0.19 eV, or 9% of r²SCAN+rVV10's value. RPBE, without dispersion, has the same sign as r²SCAN+rVV10."}, {"quantity": "energy for the atom to leave with its ligands", "definition": "[the surface with 2 H on its Al atom and 2 F fewer] → [the surface without its Al atom and 3 F] + AlH₂F", "eV": {"r²SCAN+rVV10": 2.87, "HSE06-D3(BJ)": 2.78, "rev-vdW-DF2": 2.45, "RPBE": 1.61, "ωB97M-V": 2.8}, "agreement": "The 4 methods with dispersion agree on the sign, and span 0.42 eV, or 15% of r²SCAN+rVV10's value. RPBE, without dispersion, has the same sign as r²SCAN+rVV10."}, {"quantity": "energy for the atom to leave as its plain halide", "definition": "[the starting surface] → [the surface without its Al atom and 3 F] + AlF₃", "eV": {"r²SCAN+rVV10": 3.32, "HSE06-D3(BJ)": 3.21, "rev-vdW-DF2": 2.76, "RPBE": 1.75, "ωB97M-V": 3.16}, "agreement": "The 4 methods with dispersion agree on the sign, and span 0.56 eV, or 17% of r²SCAN+rVV10's value. RPBE, without dispersion, has the same sign as r²SCAN+rVV10."}, {"quantity": "energy of the whole removal from this site", "definition": "[the starting surface] + 2 H₂ → [the surface without its Al atom and 3 F] + AlH₂F + 2 HF", "eV": {"r²SCAN+rVV10": 6.79, "HSE06-D3(BJ)": 6.32, "rev-vdW-DF2": 6.05, "RPBE": 4.84, "ωB97M-V": 6.42}, "agreement": "The 4 methods with dispersion agree on the sign, and span 0.74 eV, or 11% of r²SCAN+rVV10's value. RPBE, without dispersion, has the same sign as r²SCAN+rVV10."}, {"quantity": "dimerisation energy of the product", "definition": "2 AlH₂F → (AlH₂F)₂", "eV": {"r²SCAN+rVV10": -2.07, "HSE06-D3(BJ)": -1.93, "rev-vdW-DF2": -1.78, "RPBE": -1.5, "ωB97M-V": -1.95}, "agreement": "The 4 methods with dispersion agree on the sign, and span 0.29 eV, or 14% of r²SCAN+rVV10's value. RPBE, without dispersion, has the same sign as r²SCAN+rVV10."}, {"quantity": "energy to take up the last ligand from another reagent", "definition": "[the surface with 1 H on its Al atom and 1 F fewer] + SiH₄ → [the surface with 2 H on its Al atom and 2 F fewer] + SiH₃F", "eV": {"r²SCAN+rVV10": 0.95, "HSE06-D3(BJ)": 0.91, "rev-vdW-DF2": 0.81, "RPBE": 0.69, "ωB97M-V": 0.82}, "agreement": "The 4 methods with dispersion agree on the sign, and span 0.14 eV, or 15% of r²SCAN+rVV10's value. RPBE, without dispersion, has the same sign as r²SCAN+rVV10."}, {"quantity": "energy of the whole removal from this site by that reagent", "definition": "[the starting surface] + 2 SiH₄ → [the surface without its Al atom and 3 F] + AlH₂F + 2 SiH₃F", "eV": {"r²SCAN+rVV10": 4.48, "HSE06-D3(BJ)": 4.33, "rev-vdW-DF2": 3.84, "RPBE": 2.89, "ωB97M-V": 4.21}, "agreement": "The 4 methods with dispersion agree on the sign, and span 0.64 eV, or 14% of r²SCAN+rVV10's value. RPBE, without dispersion, has the same sign as r²SCAN+rVV10."}], "notes": ["In the search for the surface with 2 H on its Al atom and 2 F fewer, the learned potential met a form 0.32 eV below the given one, in which a ligand was no longer bonded to the reacting atom, and which DFT didn't calculate. That form was passed over, so the state may be metastable.", "With 2 H, the Al atom has moved 2.7 Å from its site."], "states": {"about": "All of these are r²SCAN+rVV10's, unless a key names another method. An atom's number is its place in the cell, and a bonded neighbour is any atom within about 1.3 times the sum of the covalent radii. A slab's gap and edges are those of the whole thin slab at its k-points, surface states and underside included, so they aren't the material's own. Where a molecule has no bound empty level, its LUMO is a state of its box. The dipole is the whole cell's, and is positive where its positive end is on top. Numbers differ from state to state. Positions are those of the reacting atom, its ligands and their bonded neighbours, or of the atoms around a vacancy, with the vacuum along +z.", "each": [{"state": "the starting surface", "formula": "Al₃₆H₆O₅₃F₈", "bonded_neighbours_Å": {"Al84": "F101 1.64, F100 1.75, O86 1.78, O87 1.80"}, "bonds_that_tie_it_to_the_surface_Å": {"Al84": [1.75, 1.78, 1.8]}, "bader_charges_e": {"Al84": 2.6}, "gap_eV": {"r²SCAN+rVV10": 4.63, "HSE06-D3(BJ)": 5.66}, "band_edges_from_the_vacuum_eV": {"r²SCAN+rVV10": {"highest_filled": -8.27, "lowest_empty": -3.63}, "HSE06-D3(BJ)": {"highest_filled": -9.13, "lowest_empty": -3.47}}, "dipole_e_Å": -1.2, "positions_Å": "Al84 7.92 0.13 15.73; O86 7.71 1.89 15.75; O87 6.61 -0.63 14.77; F100 9.49 0.29 14.96; F101 8.12 -0.68 17.14"}, {"state": "the surface with 1 H on its Al atom and 1 F fewer", "formula": "Al₃₆H₇O₅₃F₇", "other_starts_relaxed_by_dft_lie_higher_by_eV": [0.13, 0.33, 0.33], "bonded_neighbours_Å": {"Al84": "H103 1.56, F100 1.77, O86 1.79, O87 1.82"}, "bonds_that_tie_it_to_the_surface_Å": {"Al84": [1.77, 1.79, 1.82]}, "ligands'_bonds_to_metal_atoms_Å": ["H: H103–Al84 1.56"], "rise_from_its_starting_place_Å": 0.05, "bader_charges_e": {"Al84": 2.5, "H103": -0.73}, "gap_eV": {"r²SCAN+rVV10": 4.64, "HSE06-D3(BJ)": 5.67}, "dipole_e_Å": -1.05}, {"state": "the surface with 2 H on its Al atom and 2 F fewer", "formula": "Al₃₆H₈O₅₃F₆", "other_starts_relaxed_by_dft_lie_higher_by_eV": [0.12, 0.17, 0.17, 0.21], "bonded_neighbours_Å": {"Al84": "H102 1.58, H103 1.58, F101 1.82, O87 1.84"}, "bonds_that_tie_it_to_the_surface_Å": {"Al84": [1.82, 1.84]}, "ligands'_bonds_to_metal_atoms_Å": ["H: H102–Al84 1.58", "H: H103–Al84 1.58"], "rise_from_its_starting_place_Å": 0.78, "bader_charges_e": {"Al84": 2.43, "H102": -0.75, "H103": -0.75, "sum over the ligands": -1.5}, "gap_eV": {"r²SCAN+rVV10": 3.94, "HSE06-D3(BJ)": 4.72}, "band_edges_from_the_vacuum_eV": {"r²SCAN+rVV10": {"highest_filled": -7.67, "lowest_empty": -3.73}, "HSE06-D3(BJ)": {"highest_filled": -8.26, "lowest_empty": -3.54}}, "dipole_e_Å": -1.24, "positions_Å": "Al84 5.66 -1.16 16.51; O87 6.34 -0.91 14.82; F101 4.14 -2.08 16.12; H102 6.50 -2.16 17.38; H103 5.25 0.31 16.95"}, {"state": "H₂", "formula": "H₂", "bonded_neighbours_Å": {"H1": "H2 0.74"}, "bader_charges_e": {"H1": 0.0, "H2": 0.0}}, {"state": "HF", "formula": "HF", "bonded_neighbours_Å": {"H1": "F2 0.92"}, "bader_charges_e": {"H1": 0.72, "F2": -0.72}}, {"state": "the surface without its Al atom and 3 F", "formula": "Al₃₅H₆O₅₃F₅", "other_starts_relaxed_by_dft_lie_higher_by_eV": [0.28, 0.71], "bonded_neighbours_Å": {"O84": "Al82 1.69, Al75 1.70", "Al82": "O74 1.68, O84 1.69, O53 1.78, O85 1.92", "Al72": "O74 1.68, O78 1.76, O70 1.80, O59 1.88", "O85": "Al60 1.76, Al51 1.79, Al82 1.92", "Al63": "O77 1.72, O52 1.79, O66 1.80, O48 1.81", "Al60": "O67 1.76, O85 1.76, O47 1.77, O48 1.79", "Al62": "O80 1.75, O67 1.79, O53 1.79, O69 1.83", "Al51": "O85 1.79, O38 1.80, O64 1.82, O59 1.85"}, "gap_eV": {"r²SCAN+rVV10": 4.07, "HSE06-D3(BJ)": 5.1}, "dipole_e_Å": -1.22, "positions_Å": "Al51 5.98 -0.50 11.75; Al60 8.16 1.92 12.06; Al62 6.11 3.45 13.72; Al63 11.06 1.40 13.57; Al72 7.09 -2.19 13.90; Al82 6.81 0.66 14.44; O84 8.17 1.27 15.23; O85 7.17 0.56 12.56"}, {"state": "AlH₂F", "formula": "AlH₂F", "bonded_neighbours_Å": {"Al1": "H3 1.57, H2 1.57, F4 1.65"}, "bader_charges_e": {"Al1": 2.37, "H2": -0.74, "H3": -0.74, "F4": -0.89}, "homo_lumo_gap_eV": {"r²SCAN+rVV10": 6.01, "HSE06-D3(BJ)": 6.61}, "positions_Å": "Al1 7.66 8.07 7.95; H2 9.21 8.25 8.05; H3 6.85 7.65 6.67; F4 6.78 8.35 9.32"}, {"state": "AlF₃", "formula": "AlF₃", "bonded_neighbours_Å": {"Al1": "F4 1.63, F3 1.63, F2 1.63"}, "bader_charges_e": {"Al1": 2.6, "F4": -0.87}}, {"state": "(AlH₂F)₂", "formula": "Al₂H₄F₂", "bonded_neighbours_Å": {"Al1": "H3 1.57, H2 1.57, F4 1.82, F8 1.82", "Al5": "H6 1.57, H7 1.57, F8 1.82, F4 1.82"}, "bader_charges_e": {"Al1": 2.41, "Al5": 2.41, "H7": -0.75, "F8": -0.92}}, {"state": "SiH₄", "formula": "SiH₄", "bonded_neighbours_Å": {"Si1": "H2 1.48, H4 1.48, H3 1.48, H5 1.48"}, "bader_charges_e": {"Si1": 2.77, "H5": -0.69}}, {"state": "SiH₃F", "formula": "SiH₃F", "bonded_neighbours_Å": {"Si1": "H3 1.48, H2 1.48, H4 1.48, F5 1.60"}, "bader_charges_e": {"Si1": 2.96, "H4": -0.7, "F5": -0.87}}]}, "run_times": ["r²SCAN+rVV10 relaxation in our DFT code, with the learned potential PET-MAD choosing the steps, 16 runs (99 to 103 atoms): 34 to 123 s each on 16 vCPUs (AMD EPYC, AMD EPYC 9755, Intel Xeon, Intel Xeon 6975P-C).", "r²SCAN+rVV10 single point in our DFT code, with a search for lower electronic states, 16 runs (99 to 103 atoms): 38 to 198 s each on 16 vCPUs (AMD EPYC, AMD EPYC 9755, Intel Xeon).", "search for low forms with the learned potential PET-MAD and D3(BJ), 7 runs (99 to 103 atoms): 1,237 to 3,803 s each on 16 vCPUs (AMD EPYC, Intel Xeon).", "search for low forms with the learned potential PET-MAD and D3(BJ) (103 atoms): 2,153 s on 32 vCPUs (Intel Xeon).", "rev-vdW-DF2 single point in our DFT code, with a search for lower electronic states, 5 runs (99 to 103 atoms): 43 to 83 s each on 16 vCPUs (AMD EPYC, AMD EPYC 9755, Intel Xeon).", "RPBE single point in our DFT code, with a search for lower electronic states, 5 runs (99 to 103 atoms): 21 to 69 s each on 16 vCPUs (AMD EPYC, AMD EPYC 9755, Intel Xeon).", "HSE06-D3(BJ) single point in our DFT code, with a search for lower electronic states, 2 runs (99 to 103 atoms): 13 to 14 s each on one H200.", "ωB97M-V single point in our DFT code, with a search for lower electronic states, 2 runs (99 to 103 atoms): 22 to 26 s each on one H200.", "HSE06-D3(BJ) single point in our DFT code, with a search for lower electronic states, 2 runs (99 to 103 atoms): 328 to 410 s each on 16 vCPUs (Intel Xeon).", "ωB97M-V single point in our DFT code, with a search for lower electronic states, 2 runs (99 to 103 atoms): 531 to 722 s each on 16 vCPUs (Intel Xeon).", "HSE06-D3(BJ) single point in our DFT code, with a search for lower electronic states (103 atoms): 13 s on one H100.", "ωB97M-V single point in our DFT code, with a search for lower electronic states (103 atoms): 25 s on one H100.", "search for a molecule's low forms with the learned potential OrbMol-v2, 7 runs (2 to 7 atoms): 13 to 26 s each on 8 vCPUs (AMD EPYC).", "r²SCAN+rVV10 relaxation of a molecule in our DFT code, with the learned potential OrbMol-v2 choosing the steps, 7 runs (2 to 8 atoms): 10 to 37 s each on 16 vCPUs (AMD EPYC, Intel Xeon).", "r²SCAN+rVV10 single point of a molecule in our DFT code, with a search for lower electronic states, 7 runs (2 to 8 atoms): 29 to 121 s each on 8 vCPUs (AMD EPYC, Intel Xeon).", "rev-vdW-DF2 single point of a molecule in our DFT code, with a search for lower electronic states, 7 runs (2 to 8 atoms): 16 to 53 s each on 8 vCPUs (AMD EPYC, Intel Xeon).", "RPBE single point of a molecule in our DFT code, with a search for lower electronic states, 7 runs (2 to 8 atoms): 8 to 23 s each on 8 vCPUs (AMD EPYC, Intel Xeon).", "HSE06-D3(BJ) single point of a molecule in our DFT code, with a search for lower electronic states, 7 runs (2 to 8 atoms): 19 to 56 s each on 8 vCPUs (AMD EPYC, Intel Xeon).", "ωB97M-V single point of a molecule in our DFT code, with a search for lower electronic states, 6 runs (2 to 5 atoms): 63 to 215 s each on 8 vCPUs (AMD EPYC, Intel Xeon).", "a run of our DFT code that needed more memory (8 atoms): 118 s on 8 vCPUs (Intel Xeon).", "ωB97M-V single point of a molecule in our DFT code, with a search for lower electronic states (8 atoms): 86 s on 16 vCPUs (AMD EPYC)."]}